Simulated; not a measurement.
{"formula": "Ga2I3", "space_group": "P2_1/c", "property": "electronic permittivity and Born charges", "method": {"name": "HSE06 perturbation theory, with the ions held, on the structure from r²SCAN+rVV10", "program": "dft", "known_error": "In our tests of HSE06 on 19 crystals without moments, the electronic permittivity was typically 2% from the measured one, and at worst 35% too low."}, "notes": ["The indices and the reflectance, at normal incidence, hold well below the gap and above the vibrations, and the polarisability is by Clausius and Mossotti's relation. A single permittivity is a mean over directions, and the single index and the reflectance follow from the mean electronic permittivity. The principal indices are listed lowest first, and the birefringence is their spread.", "Tensors have x along a and y in the plane of a and b, and a Born tensor is that of the atom at its site's listed position, with a row for each direction of the field. An element's sites are numbered in the structure's order.", "The structure's stability wasn't tested in HSE06.", "The values leave out spin–orbit coupling.", "The remaining notes are on the crystal's structure and ground state.", "The gap of a halide in r²SCAN+rVV10 is typically 25 to 35% too narrow, by our tests."], "caution": "Some of these results are doubtful; see the notes after them.", "values": {"electronic_permittivity": 5.22, "refractive_index": 2.29, "principal_refractive_indices": [2.245, 2.293, 2.316], "birefringence": 0.071, "reflectance_below_the_gap": 0.153, "electronic_polarisability_Å3_per_formula_unit": 25.6, "electronic_permittivity_tensor": [[5.36, 0, -0.03], [0, 5.26, 0], [-0.03, 0, 5.05]], "born_charges_e": [{"site": "Ga1", "mean": 2.03, "tensor": [[2.36, -0.38, -0.08], [-0.42, 1.79, -0.34], [-0.1, 0.05, 1.95]]}, {"site": "Ga2", "mean": 2.11, "tensor": [[2.3, -0.12, -0.17], [-0.19, 2.17, 0.25], [-0.08, -0.11, 1.87]]}, {"site": "I1", "mean": -1.39, "tensor": [[-1.51, -0.01, 0.36], [0.3, -1.79, -0.29], [0.4, -0.51, -0.87]]}, {"site": "I2", "mean": -1.39, "tensor": [[-1.71, 0.02, 0.13], [-0.14, -0.98, 0.06], [-0.13, -0.24, -1.48]]}, {"site": "I3", "mean": -1.37, "tensor": [[-1.44, 0.35, -0.25], [0.49, -1.2, -0.45], [-0.1, -0.62, -1.46]]}]}, "structure": {"cell": {"a": 7.605, "b": 8.495, "c": 13.577, "beta": 123.12}, "sites": [["Ga", "4e", 0.1254, 0.0987, 0.0593], ["Ga", "4e", 0.2511, 0.6277, 0.2939], ["I", "4e", 0.0604, 0.6629, 0.9146], ["I", "4e", 0.3134, 0.2026, 0.9575], ["I", "4e", 0.4145, 0.5132, 0.7639]], "relaxed_in": "r²SCAN+rVV10", "starting_structure": "a measured one from the Crystallography Open Database"}, "ground_state": {"method": "r²SCAN+rVV10", "program": "dft", "energy_above_hull_meV_per_atom": 9, "magnetic_order": "none"}, "notes_on_the_results": {"notes": ["Those differ slightly, which adds to the error of any difference between the runs, and can by itself fail a check.", "The field's k-mesh was a little too coarse. So HSE06's response is corrected by two thirds of the change that r²SCAN shows from that mesh to a converged one, since HSE06's electronic permittivity changed by about that share in our tests. Uncorrected, the mean electronic permittivity is 5.10."]}, "run_times": {"this_property": ["HSE06 single point (20 atoms, 8 k-points): 88 s on 16 vCPUs (Intel Xeon).", "HSE06 DFPT permittivity and Born charges with their ground state (20 atoms, 8 k-points): 28 min on 32 vCPUs (Intel Xeon).", "r²SCAN DFPT permittivity and Born charges with their ground state (20 atoms, 8 k-points): 4.1 min on 16 vCPUs (Intel Xeon).", "r²SCAN DFPT permittivity and Born charges with their ground state (20 atoms, 24 k-points, further k-points of its own for the field's response): 66 s on 16 vCPUs (Intel Xeon).", "Together these used 17 vCPU-hours."]}}